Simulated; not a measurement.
{"step": "Al(N(CH3)3)* → Al* + N(CH3)3*", "face": "CoAl(110)", "about": "Part of a network of reactions for the thermal atomic layer deposition of CoAl on itself. The slab was cut from the crystal at rev-vdW-DF2's lattice (a = 2.839 Å), and is 6.2 Å thick, with its lowest 50% of atoms held and Al and Co outermost. It's the face that NiAl and RhAl have lowest in rev-vdW-DF2, and its surface energy is 5% above that of CoAl's own lowest, (210), at the middle of the film's range of chemical potentials. In rev-vdW-DF2's tests of this slab with Cl, CO and an adatom, a finer k-mesh than the energies' moved an energy of adsorption by up to 0.02 eV (0.8%), a wider cell (where the site was the same) by 0.006 eV (0.3%), and more held layers by 0.04 eV (1.9%), where the percentages are of those energies' mean size. The clean slab has no moment in rev-vdW-DF2, but r²SCAN+rVV10 has a magnetic state that is 41 meV an atom lower, which isn't used.", "method": "Plane-wave PAW DFT in our DFT code. rev-vdW-DF2 made the structures and vibrations, from starts that learned potentials proposed, and r²SCAN+rVV10, optB88-vdW and RPBE are single points on those structures. optB88-vdW is close kin to rev-vdW-DF2, so their agreement shows little, and RPBE has no dispersion, so it binds large fragments too weakly. A star marks what is adsorbed. Each fragment is alone in its cell on a clean face, where a film that grows is crowded and rough. Energies are electronic, with no zero-point energy unless they say so. The slab is Al32Co32, with its lowest 32 atoms held, in a cell of 0.91 nm² by 25 Å, with a dipole correction. Its k-mesh is 2×2 shifted for structures and 3×3 shifted for energies, which are extrapolated from a Gaussian smearing of 0.2 eV. Each energy had a search for lower electronic states. rev-vdW-DF2's also tested for a magnet, and the other methods have spin only where it found one. Wavenumbers are with the slab held still, so by the reduced mass the stretch of a bond to one of its atoms is too low, by up to about half where that atom is much the lighter. Reactants and products are each at their lowest found, and apart, from runs that aren't among those timed here. Atoms count as bonded within 1.22 times the sum of their covalent radii plus 0.1 Å, and hollows of different stacking aren't told apart.", "search": "The learned potential PET-MAD began 18 scans and 40 guesses with the bonds half made, and refined the lowest, which it also tried at 24 other places. Another learned potential climbed from 32 copies of the lowest tops. DFT tried 4 of the lowest paths, and a lower one may exist. Moves between sites and conformers are taken to be faster than the step. One calculator jumped between all these structures, which is the likely cause of any warning on its trajectory's energy.", "known_errors": ["Against 15 barriers of small molecules on Ru, Rh, Ir and NiAl, derived from measurements (three are those of functionals that match molecular beams, one of them RPBE), the mean absolute error was 0.41 eV (46% of the mean size) in rev-vdW-DF2, 0.50 (55%) in r²SCAN+rVV10, 0.35 (39%) in optB88-vdW and 0.16 (18%) in RPBE. On average rev-vdW-DF2 put the 7 from the gas 0.56 eV (77%) too low, the 5 splittings on the surface 0.29 eV (31%) too low and the 3 recombinations 0.28 eV (22%) too high. In rev-vdW-DF2, 29 differences between them of over 0.2 eV (0.87 on average) were 58% off, and 86% had the right sign. So rev-vdW-DF2 missed our pass mark (0.2 eV and 25%, with differences under 50% off and 85% right in sign). RPBE met it. Trends between faces are barely tested. No measured case had a halogen, a precursor or a large ligand, or was on Mo or a silicide.", "In all 26 whole reactions that were checked against tabulated enthalpies (of metal halides, carbonyls and RuO₄), all four methods put the way from the gaseous precursor to the film too far uphill, by a mean 1.6 to 1.9 eV a molecule (47% to 57% of the mean size). Their spread doesn't show this error, and how it's shared among the steps is unknown.", "A random 162 steps were searched again on PET-MAD alone, about three times as hard and from another seed. In rev-vdW-DF2 its top was over 0.1 eV lower (about 14% of a typical barrier) in 24, and that much higher in 11. Only 10 of the lower ones were converged saddles that lead to the products, and those were at most 0.5 eV lower.", "As a test of the program alone, VASP made r²SCAN+rVV10 single points on the same structures for 1099 steps of smaller fragments without spin. Its barriers differed from our DFT code's by a mean 0.004 eV (0.6% of their mean size), and by at most 0.03."], "outcome": "The top is a saddle that was converged on DFT's forces, with a negative curvature along its mode. DFT relaxations from its two sides gave the structures before and after it. Those could stop at 0.05 eV/Å, so either may be a shelf and no true minimum.", "top_above_the_reactants_eV": {"rev-vdW-DF2": 1.04, "r²SCAN+rVV10": 1.3, "optB88-vdW": 0.99, "RPBE": 1.03, "range": "0.31 eV, 28% of their mean size (0.31 eV without RPBE)"}, "reaction_energy_eV": {"rev-vdW-DF2": 0.53, "r²SCAN+rVV10": 0.78, "optB88-vdW": 0.48, "RPBE": 0.82, "range": "0.34 eV, 52% of their mean size (0.30 eV without RPBE)", "signs": "agree"}, "rates": {"about": "By transition-state theory, at kT/h over the highest in free energy of the top and the two sides, with no tunnelling, diffusion or count of equivalent paths. Where two fragments meet, a constant is per site, and is to be multiplied by both coverages. The adsorbate's atoms vibrate harmonically on a rigid slab, with imaginary modes and those under 50 cm⁻¹ raised to that, which understates the entropy of what is loosely bound.", "°C": [200, 300, 400], "forward": {"rev-vdW-DF2_zero_point_change_to_the_top_eV": -0.07, "rev-vdW-DF2_prefactor_over_the_top_at_300_°C_per_s": "1.6e+13", "log10_rate_constant_per_s": {"rev-vdW-DF2": [2.9, 4.7, 6.0], "r²SCAN+rVV10": [0.0, 2.4, 4.0], "optB88-vdW": [3.4, 5.2, 6.4], "RPBE": [2.9, 4.8, 6.1], "range": [3.4, 2.8, 2.4], "range_without_RPBE": [3.4, 2.8, 2.4]}}, "backward": {"rev-vdW-DF2_zero_point_change_to_the_top_eV": -0.05, "rev-vdW-DF2_prefactor_over_the_top_at_300_°C_per_s": "3.0e+13", "log10_rate_constant_per_s": {"rev-vdW-DF2": [8.6, 9.5, 10.1], "r²SCAN+rVV10": [8.4, 9.3, 10.0], "optB88-vdW": [8.6, 9.5, 10.1], "RPBE": [11.8, 12.1, 12.3], "range": [3.4, 2.8, 2.3], "range_without_RPBE": [0.2, 0.2, 0.1]}}}, "in_rev-vdW-DF2": {"apart": {"Al(N(CH3)3)*": "Al to 2 Al and 2 Co", "Al*": "Al to 2 Al and 2 Co", "N(CH3)3*": "N to 1 Al"}, "along_the_path": {"before": {"eV_against_the_top_on_the_structures_mesh": -1.04, "parting_Al1–N6_Å": 2.04, "bonded": "Al to 2 Al and 2 Co"}, "top": {"eV_against_the_top_on_the_structures_mesh": 0.0, "parting_Al1–N6_Å": 3.56, "bonded": "Al to 2 Al and 2 Co"}, "after": {"eV_against_the_top_on_the_structures_mesh": -0.36, "parting_Al1–N6_Å": 4.0, "bonded": "Al to 2 Al and 2 Co; N to 1 Al"}}, "at_the_top": {"bonds_to_the_slab_Å": {"Al1–Co(s)": [2.29, 2.32], "Al1–Al(s)": [2.73, 2.75]}, "own_bonds_Å": {"C2–N6": 1.46, "N6–C7": 1.46, "N6–C11": 1.45}, "bader_charge_e": 0.8, "bader_charges_e": {"Al1": 0.85, "C2": 0.33, "N6": -0.97, "C7": 0.32, "C11": 0.33}, "work_function_eV": {"clean": 5.0, "with_it": 4.17}, "d_band_centre_of_the_bonded_atoms_when_clean_eV": -0.72, "largest_move_of_a_slab_atom_Å": 0.13, "wavenumbers_cm-1": "52i 28 43 56 80 93 172 186 263 273 288 297 370 413 417 816 1022 1027 1032 1077 1081 1163 1251 1256 1384 1387 1417 1420 1423 1428 1441 1449 1454 2811 2812 2825 2932 2948 2954 2993 2997 2998", "structure_Å": "Al1 0.00 0.00 1.67; C2 -2.22 2.99 3.60; H3 -2.66 3.61 2.80; H4 -2.54 3.40 4.58; H5 -2.62 1.97 3.49; N6 -0.77 2.98 3.46; C7 -0.22 4.33 3.54; H8 -0.68 4.96 2.77; H9 0.86 4.30 3.38; H10 -0.42 4.79 4.54; C11 -0.15 2.11 4.45; H12 0.94 2.06 4.27; H13 -0.31 2.47 5.49; H14 -0.56 1.10 4.38; Al(s) -1.72 1.15 -0.10; Al(s) 1.69 -1.26 -0.09; Co(s) -0.84 -1.21 -0.12; Co(s) 0.82 1.12 -0.16"}}, "run_times": ["a search for a fragment's poses with the learned potential PET-MAD (78 atoms): 561 s on 16 vCPUs (AMD EPYC).", "a search for a step's saddles with the learned potential PET-MAD (78 atoms): 1,114 s on 16 vCPUs (AMD EPYC).", "rev-vdW-DF2 search for a saddle and its ends in our DFT code, with the learned potential PET-MAD choosing the steps, 2 runs (78 atoms): 381 to 809 s each on 16 vCPUs (AMD EPYC).", "rev-vdW-DF2 relaxation of a slab in our DFT code (64 atoms): 17 s on 16 vCPUs (AMD EPYC).", "rev-vdW-DF2 single point on a slab in our DFT code, with a search for lower electronic states, 3 runs (64 to 78 atoms): 11 to 336 s each on 16 vCPUs (AMD EPYC).", "r²SCAN+rVV10 single point on a slab in our DFT code, with a search for lower electronic states, 2 runs (64 to 78 atoms): 66 to 115 s each on 16 vCPUs (AMD EPYC).", "optB88-vdW single point on a slab in our DFT code, with a search for lower electronic states, 2 runs (64 to 78 atoms): 23 to 68 s each on 16 vCPUs (AMD EPYC, Intel Xeon).", "RPBE single point on a slab in our DFT code, with a search for lower electronic states, 2 runs (64 to 78 atoms): 18 to 21 s each on 16 vCPUs (AMD EPYC).", "searches for saddles and their ends with a learned potential, and not DFT (78 atoms): 22 s on one shared H100.", "rev-vdW-DF2 force constants of an adsorbate by finite differences in our DFT code, 3 runs (78 atoms): 334 to 598 s each on 16 vCPUs (AMD EPYC)."]}